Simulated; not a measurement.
{"formula": "La2Mo3O12", "space_group": "P-42_1m", "property": "large polarons", "method": {"name": "r²SCAN, by Fröhlich's model and Feynman's solution of it, from the band masses, the Born charges and the vibrations at Γ", "program": "dft", "known_error": "In our tests on six simple semiconductors and halides, the electrons' coupling lay within 20% of the value that follows from measurements in five (listed by Devreese, arXiv:cond-mat/0004497) and was half of it in CuCl (whose measured phonon we took from memory), and holes, edges of d or f bands and compounds of Pb, Bi or Po weren't tested."}, "notes": ["Masses are in electron masses, at the polar phonons' energy from each band edge, and α is the Fröhlich coupling. The model leaves out short-range forces, which can trap a carrier whatever its α.", "Here k is in the reciprocal vectors of the cell that is given.", "The remaining notes are on the crystal's structure and ground state.", "In a wide-gap oxide of Ti, V, Nb, Ta, Mo or W, the gap in r²SCAN is typically 0 to 15% below the measured edge of absorption, by our tests."], "caution": "Some of these results are doubtful; see the notes after them.", "structure": {"cell": {"a": 7.67, "c": 10.978}, "sites": [["La", "4e", 0.1911, 0.6911, 0.262], ["Mo", "2a", 0, 0, 0], ["Mo", "4e", 0.2101, 0.7101, 0.6447], ["O", "4e", 0.1984, 0.6984, 0.4854], ["O", "4e", 0.3701, 0.8701, 0.6887], ["O", "8f", 0.0065, 0.7739, 0.7025], ["O", "8f", 0.0419, 0.8174, 0.0931]], "relaxed_in": "r²SCAN", "starting_structure": "a guess, made by putting other elements into another crystal's structure, and relaxing or resizing it with learned potentials"}, "values": {"electron_frohlich_coupling": 5.36, "electron_polaron_binding_meV": 287, "electron_polaron_mass_m_e": 11, "hole_frohlich_coupling": null, "hole_polaron_binding_meV": null, "hole_polaron_mass_m_e": null, "mean_longitudinal_polar_phonon_meV": 49}, "ground_state": {"method": "r²SCAN", "program": "dft", "energy_above_hull_meV_per_atom": 16, "magnetic_order": "none"}, "notes_on_the_results": {"notes": ["ε∞ is 3.17 and ε₀ is 9.03, and 1/ε∞ − 1/ε₀, as a mean over directions, is 0.205. The longitudinal polar modes that screen most lie between 28 and 121 meV. One mean stands for them only roughly.", "Electrons, at Γ: the conductivity mass is 2.4, and α uses ⟨√m⟩² = 2.2. Summed over the polar modes, α is 5.36, and with a mean phonon of 49 meV the length √(ħ/2mω) is 6.0 Å. The polaron is bound by 287 meV, and its mass is 11. So heavy a carrier, with so short a length, may really be a small polaron, which this model doesn't describe.", "Holes, at Γ: the conductivity mass is 24, and α uses ⟨√m⟩² = 23, over 2 bands. Summed over the polar modes, α is 17.52, and with a mean phonon of 49 meV the length √(ħ/2mω) is 1.8 Å. The polaron is bound by 1750 meV, and its mass is 39000. The bands' mixing, which is left out, would make the polaron heavier. By direction and band, the masses run from about 4.7 to 300 or more, so one mass stands for them only roughly. The polaron's binding and mass are unsure, since so strongly coupled a carrier may well trap itself and hop, which a large polaron's model doesn't describe. The conductivity mass and the polaron's mass are unsure, since they depend on how the band is interpolated and averaged between the calculated directions. None of these numbers for the holes counts as a value, since in r²SCAN another valley at a point near k = (0.28, 0.28, 0.5), or a flat stretch of the band, lies within 0.05 eV of their edge, and the model leaves that out.", "Each band within 0.12 eV of an edge is calculated out to 0.4 Å⁻¹ from it, and interpolated smoothly between the calculated directions. The conductivity mass is from the carriers' mean squared speed in those bands, by Boltzmann's weights. Their kT is set to two fifths of the phonons' energy, so that a parabolic band's current would be carried at that energy.", "For the coupling and the range of masses, a band is taken as a parabola in each direction, which understates α and the polaron's mass where it flattens further out. Where it doesn't reach the phonons' energy, the parabola is fitted where it comes nearest to that, and is rough. In the coupling, a split-off band counts by its Boltzmann factor at 300 K, or is left out if it's over 0.04 eV away and flat in some direction. A polaron's mass is the conductivity mass times the factor that Feynman's whole solution gives for the ellipsoid that best fits its band.", "The remaining notes are on the crystal's structure and ground state.", "The crystal lies 16 meV per atom above another structure of this formula, in space group C2/c."]}, "run_times": {"this_property": ["r²SCAN DFPT Γ-point phonons, permittivity and Born charges with their ground state (34 atoms, 3×3×3 k-mesh, further k-points of its own for the field's response): 6.5 min on 16 vCPUs (AMD EPYC).", "r²SCAN single point with band energies, 3 runs (34 atoms, 3×3×3 k-mesh): from 15 s (bands at 10 k-points) to 48 s (bands at 49 k-points) on 16 vCPUs (AMD EPYC), summing to 84 s.", "Together these used 2.1 vCPU-hours."]}}